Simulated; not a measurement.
{"formula": "Y2PdO4", "space_group": "Pbca", "property": "electric field gradients and quadrupole couplings", "method": {"name": "r²SCAN", "program": "dft", "known_error": "In our tests on 74 crystals, 83 quadrupole couplings of various elements lay typically 10% from the measured ones, and within 25% four times in five, though small ones can be far off."}, "notes": ["The gradients are for atoms at rest. Vzz is the tensor's principal value of largest size. A coupling is the size of eQVzz/h, for the isotope's tabulated quadrupole moment Q (Stone, IAEA, INDC(NDS)-0833, 2021). A site's number counts its element's sites in the structure's order."], "caution": "Some of these results are doubtful; see the notes after them.", "structure": {"cell": {"a": 5.54, "b": 5.563, "c": 11.919}, "sites": [["Y", "8c", 0.0089, 0.0382, 0.3416], ["Pd", "4a", 0, 0, 0], ["O", "8c", 0.1801, 0.6809, 0.9902], ["O", "8c", 0.2421, 0.211, 0.7439]], "relaxed_in": "r²SCAN", "starting_structure": "a calculated one from the Open Quantum Materials Database"}, "values": {"sites": {"Y": {"Vzz_1e21_V_per_m2": 4.67, "asymmetry": 0.86}, "Pd": {"Vzz_1e21_V_per_m2": null}, "O1": {"Vzz_1e21_V_per_m2": 12.9, "asymmetry": 0.26, "Vzz_axis": "at 16° to its shortest bond (to Pd)", "isotope": "17O", "quadrupole_coupling_size_MHz": 7.97, "highest_NQR_line_MHz": 2.36}, "O2": {"Vzz_1e21_V_per_m2": 0.87, "asymmetry": 0.28, "Vzz_axis": "at 72° to its shortest bond (to Y)", "isotope": "17O", "quadrupole_coupling_size_MHz": 0.537, "highest_NQR_line_MHz": 0.159}}}, "ground_state": {"method": "r²SCAN", "program": "dft", "energy_above_hull_meV_per_atom": 16, "magnetic_order": "none"}, "notes_on_the_results": {"notes": ["In 10²¹ V/m², Vzz comes out as −14.9 (asymmetry 0.01) at Pd. That isn't given as a value, since it's what is left of large parts that cancel, on which our codes have disagreed.", "By Löwdin's projections, O1's p orbital along the axis of Vzz holds 1.48 electrons, and the two across it 1.76 each on average; O2's p orbital along the axis of Vzz holds 1.68 electrons, and the two across it 1.67 each on average. These counts move charge from anions to cations, so they compare only between sites with like neighbours, and to about 0.03 electron. In our tests such counts followed large changes of a gradient, but not always those of about 10%.", "Where the asymmetry is near 1, Vzz's sign and axis say little.", "The remaining notes are on the crystal's structure and ground state.", "In our tests on compounds of Rh, Ir, Pd, Pt or Au with oxygen or a halogen, so narrow a gap in r²SCAN was typically 45 to 65% narrower than HSE06's, which may itself be too wide."]}, "run_times": {"this_property": ["r²SCAN single point with electric field gradients (28 atoms, 100 k-points): 11 s on 16 vCPUs (AMD EPYC).", "r²SCAN single point (28 atoms, 100 k-points): 19 s on 16 vCPUs (AMD EPYC).", "Together these used 8.0 vCPU-minutes."]}}